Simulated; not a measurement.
{"formula": "BaSc2Si3O10", "space_group": "P2_1/m", "property": "point defect", "of": {"defect": "La on Ba's site"}, "method": {"name": "r²SCAN supercell at one k-point, searched from several starting structures in PBEsol, relaxed in VASP, given its energies by single points in our DFT code, corrected for its size, and set against HSE06's band edges", "program": "VASP 6.6.1 for the supercells' structures, with our DFT code for their energies, our DFT code for the band edges and the permittivity, and pydefect 0.10.1 for the correction", "known_error": "Twenty donors' levels were 0.15 eV from measured ones on average, but the seven deeper than 0.1 eV were 0.4 off and the worst 1.4; formation energies were 0.5 eV off for Schottky and Frenkel pairs, nearly all in halides, and a like calculation of neutral oxygen vacancies was 0.8 eV off. All those tests but the oxygen vacancies' had VASP's energies for the supercells, and not our DFT code's. The cells weren't relaxed again in our DFT code, which would usually change the energies only slightly. A capture's relaxation and emission peak are more sensitive to that."}, "notes": ["Charges from +1 to −1 were calculated, in a supercell of 96 atoms whose images lie 9.6 Å apart. There, at one mean-value k-point, away from Γ, VASP relaxed twelve defect structures with PBEsol, and then, with r²SCAN, the best at each charge that the defect held. A relaxation stops, often at its first step in the second functional, once it is predicted to gain under 4 meV more in the first or 8 meV in the second, and that gain is counted. One that runs out of steps may have up to 50 meV left. The size correction (after Kumagai and Oba) uses a static permittivity of 9.6 to 10.5 by axis.", "Where La has a partly filled d or f shell, its levels are less sure, since r²SCAN misplaces such a shell.", "The remaining notes are on the crystal's structure and ground state.", "The gap in r²SCAN is typically 20 to 30% too narrow, by our tests."], "caution": "Some of these results are doubtful; see the notes after them.", "values": {"host_band_gap_eV": 6.84, "stable_charges": [1, 0, -1], "transition_levels": [{"charges": "+1/0", "above_valence_band_eV": 5.52, "below_conduction_band_eV": 1.32}, {"charges": "0/-1", "above_valence_band_eV": 5.96, "below_conduction_band_eV": 0.87}], "formation_energy_with_fermi_level_at_valence_band_top_eV": {"+1": -3.63, "0": 1.89, "-1": 7.85}, "formation_energy_with_fermi_level_in_mid_gap_eV": -0.21, "growth_for_these_energies": {"favours_the_defect": "most", "chemical_potentials_from_elements_at_0_K_eV": {"La": -2.94, "Ba": -2.49}, "in_equilibrium_with": ["elemental Si", "solid BaSc₄Si₅O₁₇ (structure by analogy)", "solid Sc₂O₃ from the Materials Project", "solid La₂Si₂O₇ from the Materials Project"]}, "unpaired_electrons": {"+1": 0, "0": 1, "-1": 2}, "capture_of_a_carrier": {"charge_before": 0, "captures": "hole", "zero_phonon_line_eV": 5.52, "relaxation_energy_eV": null, "mean_phonon_energy_meV": null, "huang_rhys_factor": null, "classical_barrier_to_nonradiative_capture_eV": null, "emission_peak_if_radiative_eV": null, "emission_width_at_300_K_eV": null}}, "structure": {"cell": {"a": 5.281, "b": 11.948, "c": 6.602, "beta": 107.19}, "sites": [["Ba", "2e", 0.2396, 0.25, 0.4758], ["Sc", "4f", 0.1518, 0.6018, 0.1777], ["Si", "2e", 0.427, 0.25, 0.0121], ["Si", "4f", 0.3028, 0.5537, 0.7104], ["O", "2e", 0.1238, 0.25, 0.8614], ["O", "2e", 0.6539, 0.25, 0.8928], ["O", "4f", 0.102, 0.5424, 0.8577], ["O", "4f", 0.1482, 0.6116, 0.4865], ["O", "4f", 0.4566, 0.0608, 0.6989], ["O", "4f", 0.4587, 0.1424, 0.1686]], "relaxed_in": "r²SCAN", "starting_structure": "a measured one from the Crystallography Open Database"}, "ground_state": {"method": "r²SCAN", "program": "our DFT code", "energy_above_hull_meV_per_atom": 0, "magnetic_order": "none"}, "notes_on_the_results": {"notes": ["Aligned by the mean electrostatic potential, HSE06's valence-band top lies 0.78 eV below r²SCAN's, and its conduction-band bottom 0.59 eV above r²SCAN's, whose gap is 5.46 eV with the supercell's settings. Unless it is said below, a deep level stays put while those edges move, so its depth changes by that edge's shift.", "The formation energies and levels are from single points in our DFT code with r²SCAN, at the same k-point, on the structures that VASP relaxed: the perfect cell's and the defect's at charges of +1, 0 and −1. The elements' energies are our DFT code's too, as the chemical potentials are. The structures, the spins, the orbitals that decide which states count and the relaxation that follows a capture are VASP's. So are r²SCAN's own gap and band edges above, and the energy by which the perfect crystal traps a carrier, which therefore compares only roughly with the energies here.", "At a charge of +1, it has 8 O at 2.49 to 3.01 Å, where Ba had 8 O at 2.70 to 2.97 Å, and lies 0.3 Å off the site. At a charge of 0, with one unpaired electron and 88% of the atoms' spin on one La and two Sc, it has 8 O at 2.52 to 2.96 Å, where Ba had 8 O at 2.70 to 2.97 Å, and lies 0.3 Å off the site. At a charge of −1, with two unpaired electrons and 86% of the atoms' spin on four Sc and one La, it has 8 O at 2.51 to 3.04 Å, where Ba had 8 O at 2.70 to 2.97 Å, and lies 0.3 Å off the site.", "At a charge of 0 the defect can capture a hole from the valence-band top, which frees 5.52 eV. The energy that the atoms then give to phonons is too sensitive to the small forces that were left on the initial structure, so it isn't given, and nor is what follows from it. Any error in HSE06's gap passes into these energies. The hole is taken from its band's edge, though by this method it first traps itself in this crystal, by 0.95 eV, which would lower the zero-phonon line by as much.", "O₂ is taken as no richer than at 1000 K and 1 bar, and all else is at 0 K. With the Fermi level less than 3.63 eV above the valence-band top its energy is below zero, so it would form until it had pushed the Fermi level back.", "By this method, the last electron at a charge of −1 is bound hardly more deeply, if at all, than one that traps itself in the perfect crystal, which gains 0.98 eV with its self-interaction avoided. So it may belong or pass to the host, and that charge may not be stable. Each charge's spin was chosen at a k-point that splits degenerate levels, and in PBEsol unless another came close there, so a higher one may be the true one. Only the nearest neighbours are listed, so longer bonds may be left out. HSE06 often makes so wide a gap too narrow, by a few tenths of an eV or, in the widest, by over 2 eV, so levels may lie further from one edge or both than is given, and one just inside the true gap may be missed. The edges' error also passes into the formation energies of charged states, and of those with a shallow or localised carrier."]}, "run_times": {"this_property": ["Our DFT code, r²SCAN single point (32 atoms, 24 k-points): 22 s on 4 vCPUs (AMD EPYC).", "Our DFT code, HSE06 single point with band energies (32 atoms, 12 k-points, bands at 3 k-points): 1.8 min on 16 vCPUs (AMD EPYC).", "Our DFT code, r²SCAN single point with band energies (32 atoms, 48 k-points, bands at 4 k-points): 25 s on 16 vCPUs (AMD EPYC).", "Our DFT code, r²SCAN DFPT Γ-point phonons, permittivity and Born charges with their ground state (32 atoms, 24 k-points, further k-points of its own for the field's response): 81 s on 16 vCPUs (AMD EPYC).", "pydefect, finite-size charge corrections, 13 runs: 2 to 4 s each on 4 vCPUs (Intel Xeon), summing to 32 s.", "Our DFT code, r²SCAN single point, 4 runs (96 atoms, 1 k-point): from 32 s to 2.0 min (spin-polarised) on 4 vCPUs (Intel Xeon), summing to 5.2 min.", "Its runs, timed or not, include those on the perfect crystal, and any on an element, but not those behind its hull of competing phases."]}}